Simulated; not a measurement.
{"formula": "Ti6GaC4", "space_group": "Cmcm", "property": "pair of antisites", "of": {"defect": "Ga and Ti on each other's sites", "charge": 0}, "method": {"name": "r²SCAN supercell, relaxed in a fixed cell", "program": "dft", "known_error": "It wasn't checked against measurement; in our tests larger cells changed it by up to 0.52 eV, and may change it by more where the two atoms aren't neighbours or leave their sites."}, "notes": ["Two nearby atoms of unlike elements, from among Ga and Ti, were exchanged in a supercell of 110 atoms that repeats every 9.4 Å, and all atoms were relaxed in the fixed cell.", "An element's sites are numbered in the order in which the structure lists them."], "structure": {"cell": {"a": 3.119, "b": 10.347, "c": 16.3}, "sites": [["Ti", "4a", 0, 0, 0], ["Ti", "4c", 0, 0.1413, 0.25], ["Ti", "8f", 0, 0.274, 0.5774], ["Ti", "8f", 0, 0.465, 0.1479], ["Ga", "4c", 0, 0.8398, 0.25], ["C", "8f", 0, 0.091, 0.1217], ["C", "8f", 0, 0.3613, 0.0402]], "relaxed_in": "r²SCAN", "starting_structure": "a calculated one from the Alexandria database"}, "values": {"energy_to_exchange_two_nearby_atoms_eV": 4.37}, "ground_state": {"method": "r²SCAN", "program": "dft", "energy_above_hull_meV_per_atom": 16, "magnetic_order": "none"}, "notes_on_the_results": {"notes": ["The cheapest pair is Ga–Ti2 (2.58 Å), whose exchange takes 4.37 eV.", "The mean distance to the atoms that were nearest to each site goes from 2.61 to 2.71 Å with Ti on Ga's site (1 Ga and 5 Ti, which end at 2.57 to 2.87 Å) and from 2.15 to 2.20 Å with Ga on Ti2's site (2 C).", "The exchanged atoms' moments: Ti +0.9 μB, against +0.0 on its own site. Each is counted in a sphere whose size follows the atom's shortest bond, so part of a change can come from that. It has a moment of 1.97 μB.", "A learned potential (PET-OMat) gave DFT its first guess, and found no other low minimum by pushing the atoms around this pair, leaving aside any in which it goes back. Further pairs were relaxed only with that potential, which puts Ga–Ti4 (2.62 Å), Ga–Ti3 (3.05 Å) and Ga–Ti1 (4.40 Å) higher, though it can misrank them."]}, "run_times": {"this_property": ["The learned potential PET-OMat, relaxations of a supercell with an antisite pair (110 atoms, 4 defect positions): 42 s on 16 vCPUs (AMD EPYC).", "r²SCAN relaxation in a fixed cell, 3 runs (110 atoms, 16 k-points): from 1.7 min (5 steps) to 6.3 min (spin-polarised, 5 steps) on 16 vCPUs (AMD EPYC), summing to 9.7 min.", "r²SCAN single point, 3 runs: from 21 s (22 atoms, 540 k-points) to 16 min (110 atoms, 108 k-points, spin-polarised) on 16 vCPUs (AMD EPYC), summing to 21 min.", "r²SCAN single point (22 atoms, 80 k-points): 16 s on 4 vCPUs (AMD EPYC).", "Together these used 8.3 vCPU-hours.", "Its runs, timed or not, include those on the perfect crystal."]}}